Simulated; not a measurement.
{"material": "amorphous Si₆₁B₃₃H₆ at 2.066 g/cm³", "nominal_atomic_percent": {"B": 33.0, "H": 6.0, "Si": 61.0}, "how_its_cells_were_made": "Learned potentials (NEPs) cooled 6 melts of about 104 atoms (starting temperature 2300 to 2800 K) at 5 to 6.1 K/ps, at the stated density. Of several coolings of each, the amorphous one of lowest energy was annealed by the learned potential PET-MAD. The amorphous ones were 6 from NEP89. VASP, in r²SCAN+rVV10 without spin, then relaxed each glass's atoms at 0 K. Springs hindered gas molecules from forming while it was hot, and where there is Si they also hinder any O from bonding to C or H. The density is an input. So fast a quench leaves far more dangling bonds than a real film has, and the composition may really crystallise or unmix.", "cell": "Number 5 of 6. One cell's values scatter about the glass's.", "atoms_in_the_cell": {"B": 34, "H": 6, "Si": 63}, "structure": {"method": "A learned potential's quench, last relaxed in r²SCAN+rVV10 by our DFT code.", "cubic_cell_side_angstrom": 11.987, "positions_angstrom": {"B": [[2.35, 7.35, 7.78], [3.53, 10.5, 2.68], [2.47, 8.53, 4.7], [10.05, 7.71, 9.89], [1.56, 6.27, 9.15], [11.54, 1.79, 6.2], [4.06, 4.78, 8.32], [2.23, 7.0, 10.71], [4.67, 9.16, 2.94], [4.06, 7.93, 4.1], [3.67, 9.12, 1.49], [3.92, 7.58, 2.35], [4.78, 6.39, 9.49], [2.25, 8.05, 9.34], [2.3, 7.97, 1.83], [11.28, 7.11, 0.78], [10.58, 9.38, 9.39], [8.99, 8.78, 8.79], [10.0, 7.59, 11.71], [3.79, 6.22, 11.1], [3.93, 8.0, 8.64], [0.92, 2.37, 7.08], [8.57, 7.14, 9.1], [3.73, 7.85, 10.37], [2.43, 5.49, 7.62], [3.58, 9.7, 4.23], [2.32, 5.26, 10.63], [2.56, 7.19, 3.5], [1.06, 0.81, 6.43], [8.57, 7.71, 7.36], [11.81, 3.48, 6.45], [11.57, 9.21, 6.2], [2.51, 4.44, 9.07], [3.95, 4.73, 10.11]], "H": [[5.92, 1.84, 3.36], [2.83, 3.6, 5.53], [8.23, 1.22, 4.52], [11.48, 1.84, 2.0], [3.97, 11.6, 2.47], [3.99, 10.51, 5.21]], "Si": [[0.99, 4.3, 11.9], [1.67, 4.45, 5.97], [6.05, 4.57, 5.06], [1.79, 9.97, 1.77], [5.86, 3.3, 3.04], [11.05, 10.45, 7.71], [5.64, 0.9, 11.36], [10.07, 0.65, 7.02], [0.65, 0.52, 4.55], [7.26, 9.97, 9.32], [7.44, 3.84, 8.55], [11.39, 6.71, 2.8], [8.19, 7.93, 0.55], [10.32, 7.57, 6.23], [5.4, 9.3, 7.96], [0.36, 2.21, 10.87], [1.86, 3.78, 2.08], [6.99, 11.48, 0.94], [11.47, 6.16, 9.19], [10.45, 9.7, 11.42], [10.89, 5.23, 7.08], [8.76, 1.69, 8.94], [9.17, 3.74, 0.06], [8.84, 11.91, 5.0], [1.58, 8.78, 6.48], [5.04, 1.11, 7.76], [0.87, 8.5, 3.35], [1.65, 11.1, 7.55], [7.11, 4.22, 11.01], [6.85, 6.01, 0.77], [6.99, 10.47, 5.16], [6.86, 6.3, 9.85], [6.68, 9.57, 11.57], [0.66, 10.41, 11.72], [5.42, 3.51, 7.32], [9.85, 10.77, 3.05], [10.83, 5.46, 11.43], [8.69, 5.66, 7.67], [7.88, 4.21, 2.09], [9.46, 7.08, 4.1], [4.53, 6.14, 1.04], [4.18, 6.53, 7.29], [3.61, 11.72, 11.11], [0.9, 9.66, 9.47], [4.31, 9.39, 11.58], [4.17, 3.88, 1.54], [8.24, 5.1, 4.21], [1.69, 2.56, 8.91], [6.49, 10.03, 2.92], [11.72, 10.31, 4.41], [1.54, 0.58, 0.2], [4.97, 3.28, 11.36], [1.38, 5.49, 3.71], [5.35, 6.87, 5.31], [9.38, 11.56, 0.69], [0.93, 1.58, 2.38], [8.48, 8.8, 2.74], [6.92, 8.37, 6.36], [9.98, 1.65, 11.13], [6.8, 0.38, 9.3], [1.17, 7.52, 0.31], [3.04, 0.56, 8.95], [5.19, 11.12, 6.47]]}}, "density": {"method": "It's an input.", "g_per_cm3": 2.07}, "pressure": {"method": "The static pressure at that density, in r²SCAN+rVV10 by our DFT code.", "known_error": "It was within 1.5 GPa of VASP's in 19 films. It depends on the quench, and isn't a prediction of a deposited film's stress.", "gpa": -5.3}, "thermal_conductivity": {"method": "Calculated by the harmonic theory of Allen and Feldman, in r²SCAN+rVV10 without spin, by our plane-wave PAW DFT code. That relaxed the cell's atoms again at its volume, to 0.003 eV/Å, and found its force constants by perturbation theory, at 500 eV and the k-point (¼, ¼, ¼). They were interpolated to 4×4×4 wavevectors. The long-ranged forces of the Born charges are left out in this cell, where the filled and empty levels at that k-point, which may be a defect's, lie within 0.5 eV, and the levels there are smeared by 0.05 eV. A mode's diffusivity sums its couplings to the others by the heat flux, and we gave that sum's delta function a Gaussian's standard deviation of 1.2 meV, which is four spacings of the lower half of the modes. The modes have Bose–Einstein statistics, and the structure is frozen at every temperature. Anharmonicity, the long free paths of sound waves, any electrons' heat and a film's interfaces are left out.", "known_error": "It failed its check, and can read far too low. For 17 films of silicon nitride, silicon and carbon at room temperature, it gave a median 0.7 of the measured value, and 0.4 to 1.0 for eight in ten. It told them apart no better than one constant does. Hydrogenated silicon came out at a third of the measured value, and a bulk diamond-like carbon at under a tenth. Three carbon films read 0.8 to 1.5 at room temperature, and 0.4 to 0.9 at 100 K.", "cautions": ["Some of these results are doubtful; see the notes after them."], "at_300_k_w_per_m_k": 0.638, "along_x_y_and_z_at_300_k_w_per_m_k": [0.615, 0.595, 0.704], "by_temperature_w_per_m_k": {"100 K": 0.367, "150 K": 0.494, "200 K": 0.567, "250 K": 0.611, "300 K": 0.638, "400 K": 0.668, "500 K": 0.684, "600 K": 0.692}, "notes_on_the_results": {"cautions": ["In this cell, halving or doubling the Gaussian changes the value at 100 K by 13%."]}}, "run_times": ["r²SCAN+rVV10 relaxation, perturbation theory and Allen–Feldman sums in our DFT code (103 atoms): 619 s on 16 vCPUs (AMD EPYC)."]}